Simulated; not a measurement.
{"formula": "LaPd2In", "space_group": "P6_3/mmc", "property": "phonon-limited electrical resistivity", "method": {"name": "Harmonic phonons and their coupling to the electrons by linear response in r²SCAN, without spin–orbit coupling, and then the Boltzmann equation, whose result our own script scales to the converged plasma energy", "program": "dft", "known_error": "In our tests it gave 0.35 to 1.6 times the measured resistivities of 37 compounds, and typically 0.85 times."}, "notes": ["The mesh of phonons stands for a supercell 14 Å wide. The electrons' smearing of 0.4 eV, with which the phonons were calculated, can hide a weak charge-density wave. For the sums over the Fermi surface, the phonons and their coupling were interpolated onto a much denser mesh.", "The resistivity that is given without an axis is the inverse of the conductivity's mean over directions, the mean free path is a mean too, and the plasma energy a root mean square.", "The wire is a square one along the best of three directions at right angles, whose walls scatter every electron diffusely. Wires in other directions may differ: in our two tests on cubic metals, they gave up to 7% more in NiAl, and about twice as much in ReO₃.", "In our tests on 20 superconductors, λ in r²SCAN was typically 1.5 times the value inferred from experiment."], "structure": {"cell": {"a": 4.661, "c": 9.4}, "sites": [["La", "2c", "1/3", "2/3", 0.25], ["Pd", "4f", "1/3", "2/3", 0.5762], ["In", "2a", 0, 0, 0]], "relaxed_in": "r²SCAN", "starting_structure": "a measured one from the Crystallography Open Database"}, "values": {"resistivity_300K_microohm_cm": 20, "resistivity_by_axis_300K_microohm_cm": {"a": 16, "c": 41}, "resistivity_rise_300K_percent_per_K": 0.34, "resistivity_77K_microohm_cm": 4.3, "resistivity_of_8nm_wire_along_best_of_three_axes_300K_microohm_cm": 28, "current_weighted_mean_free_path_300K_nm": 7.3, "drude_lifetime_300K_fs": 11, "electronic_thermal_conductivity_by_wiedemann_franz_300K_W_per_m_K": 37, "plasma_energy_eV": 4.8, "plasma_energy_by_axis_eV": {"a": 5.3, "c": 3.5}, "root_mean_square_fermi_speed_1e6_m_per_s": 0.62, "states_of_both_spins_at_fermi_level_per_eV_per_atom": 0.5, "electron_phonon_coupling_lambda": 0.39, "transport_electron_phonon_coupling": 0.4, "phonon_energy_below_which_half_of_the_transport_coupling_lies_meV": 9.7, "phonon_energy_below_which_half_of_the_resistivity_at_77K_lies_meV": 9.2}, "ground_state": {"method": "r²SCAN", "program": "dft", "energy_above_hull_meV_per_atom": 0, "magnetic_order": "none"}, "notes_on_the_results": {"notes": ["In μΩ cm, the resistivity is 1207 times the transport coupling, λ_tr, over the square of the plasma energy in eV, times 0.99 for how fully 300 K excites the phonons, and times 0.96 for the rest: the current favours the states that scatter least, and the bands change within kT of the Fermi level. The rise with temperature and the value at 77 K are by Ziman's formula, which at 77 K lay 10 to 80% above the full Boltzmann equation in our tests.", "The mean free path isn't scaled to the converged plasma energy, and its convergence with the mesh for the Fermi surface wasn't checked. With an eighth of the points on the mesh for the Fermi surface, the resistivity comes out 1% lower, and changes by up to 4% along single directions, and the wire's differs by under 1%. The full mesh's density of states is within 3% of the converged one. The phonons' own mesh wasn't refined. At q = (0.5, 0, 0) and q = (0.5, 0, 0.5) in the reciprocal axes of the cell that is given, where a distortion would double the primitive cell, the phonons are merely interpolated, so an instability there could be missed."]}, "run_times": {"this_property": ["r²SCAN single point, 2 runs (8 atoms): 6 s (75 k-points) and 16 s (726 k-points) on 4 vCPUs (AMD EPYC).", "r²SCAN relaxation (8 atoms, 256 k-points, 2 steps): 14 s on 4 vCPUs (AMD EPYC).", "r²SCAN DFPT electron–phonon coupling with its ground state, Boltzmann resistivity and Eliashberg equations (8 atoms, 144 k-points, 18-point q-mesh, 3,888-point fine k- and q-mesh): 61 min on 60 vCPUs (Intel Xeon).", "Together these used 61 vCPU-hours."]}}